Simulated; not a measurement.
{"formula": "AlPS4", "space_group": "I222", "property": "lattice thermal conductivity", "of": {"temperature_K": 600}, "method": {"name": "the phonons' Boltzmann equation with three-phonon, four-phonon and isotope scattering, and wave-like tunnelling between branches, on forces from r²SCAN+rVV10", "program": "The DFT code, phono3py 4.13 and FourPhonon 1.3, with our own scripts for the force constants", "known_error": "In our test of r²SCAN+rVV10 near 300 K on 14 crystals of layers or chains, and none of molecules, it was typically a factor of 1.4 from the measured value, and mostly too high."}, "notes": ["The crystal is taken as perfectly ordered, and any mixing of its elements on one kind of site, as in a solid solution, would usually lower the conductivity, and greatly if their masses differ widely.", "The conductivity is a mean over directions, for the perfect lattice as it is at 0 K, whether or not that survives to this temperature.", "The force constants were fitted to the forces in 244 randomly displaced supercells, with Born charges found by perturbation theory with r²SCAN.", "The strongest bonds set the cubic forces' share, which says little of a loosely held atom.", "The carriers' medians are weighted by the heat that each mode carries, and that of the free path needn't be the product of the other two. These medians follow whichever modes still carry the heat, so more scattering can raise them.", "Branches are counted from the lowest at each wavevector.", "The phonons' mesh has 2,002 wavevectors, and a listed mode's share of the heat is that of all its equivalent wavevectors together. The modes nearest Γ also stand for the longer waves that the mesh misses, so their shares, and those of the lowest frequencies, depend on the mesh. The four-phonon rates are sampled at random, so the lifetime and share of a mode that is scattered mostly that way can be far off.", "Tunnelling between branches is in the conductivity, and is left out of the shares of the heat and of the medians.", "The grains' walls are taken to scatter every phonon.", "Wavevectors q are in the reciprocal axes of the conventional cell.", "The remaining notes are on the crystal's structure and ground state.", "The gap in r²SCAN+rVV10 is typically 20 to 30% too narrow, by our tests."], "caution": "Some of these results are doubtful; see the notes after them.", "structure": {"cell": {"a": 5.652, "b": 5.681, "c": 9.124}, "sites": [["Al", "2a", 0, 0, 0], ["P", "2b", 0.5, 0, 0], ["S", "8k", 0.2233, 0.2941, 0.3765]], "relaxed_in": "r²SCAN+rVV10", "starting_structure": "a calculated one from the Materials Project"}, "values": {"conductivity_W_per_m_K": 3.0, "conductivity_by_axis_W_per_m_K": {"a": 8.1, "b": null, "c": null}, "isotopically_pure_conductivity_W_per_m_K": 3.0, "conductivity_in_100_nm_grains_W_per_m_K": 2.6, "frequency_below_which_heat_is_carried_in_100_nm_grains_cm-1": {"50%": 166, "90%": 314}, "percent_of_heat_by_the_lowest_three_branches_in_100_nm_grains": 25, "lattice_thermal_diffusivity_mm2_per_s": 1.9, "isochoric_heat_capacity_MJ_per_m3_K": 1.61, "heat_carriers": {"median_free_path_nm": 8.9, "median_speed_km_per_s": 5.0, "median_lifetime_ps": 1.6, "percent_of_heat_capacity_that_carries_half_the_heat": 3.0}, "frequency_below_which_heat_is_carried_cm-1": {"50%": 165, "90%": 313}, "percent_of_heat_by_frequency_cm-1": {"0 to 50": 25, "50 to 100": 7, "100 to 150": 16, "150 to 200": 13, "200 to 250": 8, "250 to 300": 16, "300 to 350": 8, "350 to 400": 2, "over 400": 5}, "percent_of_heat_by_branch": {"1": 5, "2": 8, "3": 16, "4": 13, "5": 1, "6": 3, "7 to 18": 52}, "modes_that_carry_the_most_heat": [{"branch": 3, "at": "q = (1/13, 0, 0)", "equivalent_wavevectors": 2, "frequency_cm-1": 36, "speed_km_per_s": 7.8, "lifetime_ps": 31, "percent_of_heat": 3.1}, {"branch": 3, "at": "q = (1/13, 0, 1/7)", "equivalent_wavevectors": 4, "frequency_cm-1": 37, "speed_km_per_s": 7.4, "lifetime_ps": 13, "percent_of_heat": 2.4}, {"branch": 3, "at": "q = (1/13, 1/11, 1/7)", "equivalent_wavevectors": 8, "frequency_cm-1": 38, "speed_km_per_s": 7.2, "lifetime_ps": 7.2, "percent_of_heat": 2.2}, {"branch": 3, "at": "q = (1/13, 1/11, 0)", "equivalent_wavevectors": 4, "frequency_cm-1": 36, "speed_km_per_s": 7.7, "lifetime_ps": 8.6, "percent_of_heat": 1.7}, {"branch": 3, "at": "q = (1/13, 2/11, 0)", "equivalent_wavevectors": 4, "frequency_cm-1": 37, "speed_km_per_s": 7.3, "lifetime_ps": 7.8, "percent_of_heat": 1.1}, {"branch": 3, "at": "q = (1/13, 2/11, 1/7)", "equivalent_wavevectors": 8, "frequency_cm-1": 39, "speed_km_per_s": 6.3, "lifetime_ps": 4.4, "percent_of_heat": 0.8}, {"branch": 3, "at": "q = (1/13, 0, 2/7)", "equivalent_wavevectors": 4, "frequency_cm-1": 41, "speed_km_per_s": 6.3, "lifetime_ps": 5.6, "percent_of_heat": 0.6}, {"branch": 4, "at": "q = (3/13, 1/11, 1/7)", "equivalent_wavevectors": 8, "frequency_cm-1": 105, "speed_km_per_s": 7.2, "lifetime_ps": 2.1, "percent_of_heat": 0.5}], "heat_capacity_weighted_anharmonic_linewidth_percent_of_frequency": 6.5, "that_linewidth_without_four_phonon_scattering_percent": 2.0, "cubic_forces_at_classical_thermal_displacements_percent_of_harmonic": 21, "four_phonon_percent_of_heat_carrying_phonons_scattering": 37, "tunnelling_percent_of_conductivity": 7}, "ground_state": {"method": "r²SCAN+rVV10", "program": "dft", "energy_above_hull_meV_per_atom": 10, "magnetic_order": "none"}, "notes_on_the_results": {"notes": ["The lowest value by direction isn't settled, since much of it is tunnelling between modes, which this method overestimates across weakly bound layers or chains. So only the highest counts as a value. The middle principal value, 0.47, may be too high, since 24% of it is tunnelling between modes, which this method overestimates across weakly bound chains or molecules.", "The conductivity would be 99% higher without four-phonon scattering, and 2% lower in the relaxation-time approximation. The rise without four-phonon scattering is more than those collisions' share suggests, partly since it rests on modes with little other scattering, which are sampled coarsely.", "Our own correction for the longest sound waves, which phono3py's mesh samples poorly, gives 4% of the conductivity.", "Tunnelling isn't calculated again for the mean values without four-phonon scattering, with one isotope of each element and in grains, but is held at 0.21 W/(m K).", "By the fitted force constants, the lowest optical mode at Γ is 72 cm⁻¹, with 100% of its kinetic energy on S; and the lowest mode of the waves that double the cell, at q = (0, 1/2, 1/2), is 29 cm⁻¹, with 67% of its kinetic energy on S, 17% on P and 16% on Al. Under 40 cm⁻¹ the fit can be off by tens of cm⁻¹, and can hide a weak instability.", "At 600 K its phonons are strongly damped. Heat then also shifts their frequencies, which is left out, and can change the value by a third or more.", "A separate calculation of its harmonic spectrum, by frozen waves, found no imaginary mode at its own wavevectors.", "The remaining notes are on the crystal's structure and ground state.", "The crystal lies 10 meV per atom above another structure of this formula, one built by analogy with a form of GaPS₄, in space group P2_1/c."]}, "run_times": {"this_property": ["Drawing of randomly displaced supercells: 2 s on 4 vCPUs (AMD EPYC).", "r²SCAN+rVV10 single point, 76 runs: from 4 s (30 atoms, 9 k-points) to 12 s (30 atoms, 16 k-points) on 16 vCPUs (AMD EPYC), summing to 9.7 min.", "r²SCAN+rVV10 single point, 172 runs: from 8 s (18 atoms, 12 k-points) to 20 s (30 atoms, 2×2×2 k-mesh) on 4 vCPUs (AMD EPYC), summing to 36 min.", "r²SCAN DFPT permittivity and Born charges with their ground state (6 atoms, 5×5×5 k-mesh, further k-points of its own for the field's response): 6 s on 16 vCPUs (AMD EPYC).", "phono3py and FourPhonon, phonon Boltzmann transport with three-phonon scattering and randomly sampled four-phonon processes, after a fit of force constants to given forces (6 atoms, 2,002 three-phonon q-points): 4.0 min on 16 vCPUs (Intel Xeon).", "Together these used 6.1 vCPU-hours."]}}